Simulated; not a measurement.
{"formula": "Hg3Se2Br2", "space_group": "C2/m", "property": "an insulator's quasiparticle gap, as photoemission measures it", "method": {"name": "G₀W₀, starting from the crystal as relaxed in r²SCAN+rVV10", "program": "dft", "settings": {"start": "PBE"}, "as_run": ["G₀W₀ from PBE, by the DFT code, on the structure that r²SCAN+rVV10 relaxed in the DFT code, with the screening's full dependence on frequency and without spin–orbit coupling or phonons."], "by_quantity": ["band gap, least direct gap: G₀W₀ from PBE"], "in_general": "One step of many-body perturbation theory corrects a starting functional's band edges for screened exchange and correlation. Excitons, phonons and spin–orbit coupling, which usually lower absorption edges, are left out. Started from r²SCAN it averaged 0.1 eV above 24 simple solids' measured gaps, and started from HSE06 0.3, scattering by 0.2. From r²SCAN, shallow filled d levels left gaps too narrow, by 1.4 eV in CuCl and 0.5 in ZnO, probably partly because our basis is incomplete. The DFT code calculates the quasiparticle levels. Our own scripts extrapolate them in plane waves and k-points, interpolate the corrections onto the crystal's denser bands, and for heavy atoms may estimate spin–orbit coupling from its effect in r²SCAN.", "caveats": ["One step of GW depends on its start. From PBE it usually leaves gaps too narrow, most with shallow filled d levels, or where it more than doubles PBE's gap."]}, "notes": ["G₀W₀ from PBE, by the DFT code, on the structure that r²SCAN+rVV10 relaxed in the DFT code, with the screening's full dependence on frequency and without spin–orbit coupling or phonons."], "values": {"band_gap_by_G₀W₀_from_PBE_in_eV": 2.41, "least_direct_gap_by_G₀W₀_from_PBE_in_eV": 2.53, "excess_of_the_least_direct_gap_over_the_band_gap_by_G₀W₀_from_PBE_in_eV": 0.13}, "structure": {"cell": {"a": 17.515, "b": 9.339, "c": 9.889, "beta": 90.53}, "sites": [["Hg", "4e", 0.25, 0.25, 0], ["Hg", "4g", 0, 0.2382, 0], ["Hg", "4i", 0.2262, 0, 0.2842], ["Hg", "4i", 0.4723, 0, 0.7263], ["Hg", "8j", 0.1231, 0.224, 0.7044], ["Se", "8j", 0.0202, 0.232, 0.2535], ["Se", "8j", 0.2334, 0.268, 0.2538], ["Br", "4i", 0.1173, 0, 0.5057], ["Br", "4i", 0.1272, 0, 0.9764], ["Br", "4i", 0.3762, 0, 0.4718], ["Br", "4i", 0.3768, 0, 0.0259]], "relaxed_in": "r²SCAN+rVV10", "starting_structure": "a measured one from the Crystallography Open Database"}, "notes_on_the_results": {"notes": ["Band gap by G₀W₀: 2.41 eV, indirect, from the zone-boundary point k = (1, 0, 0) to Γ. The least direct gap is 2.53 eV, at Γ. Here k is in the reciprocal axes of the conventional cell.", "In PBE, G₀W₀'s two edge states lie 1.38 eV apart. With bare exact exchange in place of PBE's exchange and correlation they would lie 7.6 eV apart, so screening takes back 5.2 eV. The quasiparticles' weights Z are 0.75 at the top and 0.79 at the bottom.", "Convergence: 8 k-points, with the screening and the empty bands cut off at 100 eV, give an unconverged 2.32 eV. Extrapolating the mesh, from 4 and 8 points, changes that by +0.01 eV. Extrapolating the basis, by runs with harder PAW files and cutoffs of up to 260 eV on a coarser mesh, and by a remainder that is fitted to higher cutoffs in small cells, changes it by +0.08 eV. The numerical error is about ±0.05 eV, mostly from the basis.", "Spin–orbit coupling narrows r²SCAN's gap by 0.05 eV."], "on_the_method": {"caveats": ["The numerical error is about ±0.05 eV, mostly from the basis."], "uncertainty_of_the_calculation": {"band gap": "0.05 eV"}}}, "run_times": {"this_calculation": ["G₀W₀@PBE quasiparticle energies with their ground state, 3 runs (28 atoms): from 2.8 min (1 k-point, 2,228 bands, 105 eV screening cutoff) to 21 min (1 k-point, 4,144 bands, 165 eV screening cutoff) on 16 vCPUs, summing to 42 min.", "G₀W₀@PBE quasiparticle energies with their ground state, 2 runs (28 atoms): 22 min (2×2×2 k-mesh, 2,048 bands, 100 eV screening cutoff) and 36 min (1 k-point, 7,951 bands, 260 eV screening cutoff) on 60 vCPUs (AMD EPYC).", "G₀W₀@PBE quasiparticle energies with their ground state (28 atoms, 1 k-point, 2,048 bands, 100 eV screening cutoff): 5.7 min on 4 vCPUs (AMD EPYC).", "r²SCAN single point (28 atoms, 18 k-points): 31 s on 4 vCPUs (AMD EPYC).", "r²SCAN single point (28 atoms, 50 k-points): 51 s on 16 vCPUs (Intel Xeon).", "r²SCAN single point with band energies, 2 runs (28 atoms, 18 k-points): 18 s (bands at 10 k-points) and 29 s (bands at 51 k-points) on 16 vCPUs.", "r²SCAN+SOC single point with band energies (28 atoms, 18 k-points, with a search for the band edges over many further k-points): 54 s on 16 vCPUs (AMD EPYC).", "Together these used 70 vCPU-hours."]}}